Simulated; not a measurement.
{"formula": "SrIn2As2", "space_group": "P6_3/mmc", "property": "relaxed structure and ground state", "method": {"name": "rVV10", "program": "VASP 6.6.1", "in_general": "The crystal is relaxed with density functional theory in VASP, a plane-wave PAW code, using rVV10, a nonlocal van der Waals functional, with spin. DFT starts from a learned potential's guess (PET-MAD or PET-OMat) where that lies near the starting structure, and from the starting structure too where the guess goes far. A few collinear magnetic orders are tried wherever a moment survives, and the relaxation keeps the starting symmetry unless such an order lowers it. All this is at 0 K, for perfectly ordered crystals, without zero-point energy, spin–orbit coupling or a Hubbard U. VASP gives the energies, forces and stresses, and our own optimiser moves the atoms and the cell, with the stress corrected for the finite cutoff."}, "values": {"volume_Å3_per_atom": 29.74, "density_g_per_cm3": 5.22, "formation_energy_eV_per_atom": -0.612, "band_gap_eV": 0.0, "magnetic_order": "none"}, "structure": {"cell": {"a": 4.326, "c": 18.349}, "sites": [["Sr", "2a", 0, 0, 0], ["In", "4f", "1/3", "2/3", 0.1726], ["As", "4f", "1/3", "2/3", 0.6074]], "relaxed_in": "rVV10", "starting_structure": "a calculated one from the Materials Project", "before_relaxation": {"space_group": "P6_3/mmc", "cell": {"a": 4.259, "c": 18.205}, "sites": [["Sr", "2a", 0, 0, 0], ["In", "4f", "1/3", "2/3", 0.1731], ["As", "4f", "1/3", "2/3", 0.6088]]}}, "notes_on_the_results": {"notes": ["Relaxed SrIn₂As₂: space group P6_3/mmc, 10 atoms in the primitive cell, 29.74 Å³ per atom, 5.22 g/cm³", "Neighbours: Sr has 6 As at 3.18 Å [SrAs₆ octahedron, angles 86 to 94°]. In has 3 As at 2.77 Å and 1 In at 2.84 Å [InAs₃, with angles of 103°]. As has 3 In at 2.77 Å and 3 Sr at 3.18 Å.", "Formation energy: −0.612 eV per atom, from fcc Sr (space group Fm-3m), fcc In (space group Fm-3m, not its usual form) and grey As (space group R-3m).", "Magnetism: no moments survive from a start with parallel spins.", "Band gap (rVV10): none, or under 0.05 eV, as the valence and conduction bands touch or nearly do. They are at most 0.02 eV apart, and the search goes no further. The density of states at the Fermi level, averaged over about 0.1 eV, is under 0.02 per eV per atom."]}, "run_times": {"this_calculation": ["VASP, rVV10 single point, 2 runs (10 atoms): 80 s (25 k-points, spin-polarised, light settings) and 3.5 min (98 k-points) on 16 vCPUs (AMD EPYC).", "The learned potential PET-OMat, finite-difference Hessian to precondition DFT's relaxation (10 atoms): 7 s on 4 vCPUs (Intel Xeon).", "VASP, rVV10 relaxation (10 atoms, 54 k-points, 4 steps): 4.8 min on 16 vCPUs (AMD EPYC).", "VASP, rVV10 single point with band energies (10 atoms, 98 k-points, bands at 257 k-points): 23 min on 16 vCPUs (AMD EPYC).", "Together these used 8.7 vCPU-hours."]}}